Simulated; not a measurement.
{"formula": "Ca5MgSe6", "space_group": "C2/m", "property": "Seebeck coefficient against doping and temperature", "of": {"carriers": "electrons"}, "method": {"name": "Boltzmann equation at a constant relaxation time, on r²SCAN's bands with spin–orbit coupling and without rVV10", "program": "The DFT code and BoltzTraP2 26.3.1", "known_error": "In our only tests with gaps over 1 eV in r²SCAN, on three oxides and TiCoSb, whose gaps reach 2.2 eV, it fell short of all 14 measured coefficients, typically by a third."}, "notes": ["BoltzTraP2 interpolated the bands from 430 k-points that symmetry leaves distinct, and misses further points near the edges by about 1 meV.", "Each mass is that of one parabolic band with as many electrons and the same conductivity or Seebeck coefficient.", "The values without an axis are for grains of all orientations side by side. In so low a symmetry the axes are the conductivity's principal ones, which are found anew at each doping and temperature.", "While one sign of carrier conducts, the coefficient depends on how the relaxation time changes with energy, and not on its length. The second set of values has scattering in proportion to the density of states, which in doped crystals missed measurements by more, nearly always falling short, and sometimes had the wrong sign.", "The highest power factor is sought among the dopings of 10¹⁷ to 10²¹ per cm³ that give the coefficient the carriers' own sign, and leave the Fermi level within 0.5 eV of the gap.", "Doping only moves the Fermi level in the static crystal's bands, which is crude at 10²¹ per cm³. Phonon drag and polarons are left out, and whether the crystal can be so doped or so heated isn't calculated.", "The remaining notes are on the crystal's structure and ground state.", "The gap in r²SCAN+rVV10 is typically 20 to 30% too narrow, by our tests."], "values": {"net_doping_per_cm3": [1e+18, 1e+19, 1e+20, 1e+21], "seebeck_coefficient_microvolt_per_K": {"300 K": [-498, -302, -127, -29], "600 K": [-588, -391, -201, -57], "900 K": [-640, -442, -248, -84]}, "seebeck_coefficient_with_scattering_by_density_of_states_microvolt_per_K": {"300 K": [-447, -254, -92, -13], "600 K": [-540, -343, -159, -29], "900 K": [-591, -393, -202, -48]}, "seebeck_coefficient_by_axis_microvolt_per_K": {"best conducting": {"300 K": [-496, -300, -126, -28], "600 K": [-588, -390, -201, -64], "900 K": [-638, -440, -246, -91]}, "second": {"300 K": [-500, -304, -127, -32], "600 K": [-589, -392, -202, -52], "900 K": [-643, -445, -251, -77]}, "third": {"300 K": [-500, -304, -127, -28], "600 K": [-588, -391, -201, -56], "900 K": [-638, -441, -247, -84]}}, "conductivity_over_relaxation_time_1e18_per_ohm_m_s": {"300 K": [0.068, 0.68, 6.7, 59], "600 K": [0.066, 0.66, 6.5, 58], "900 K": [0.064, 0.64, 6.3, 56]}, "conductivity_over_relaxation_time_by_axis_1e18_per_ohm_m_s": {"best conducting": {"300 K": [0.07, 0.7, 6.8, 61], "600 K": [0.067, 0.67, 6.6, 60], "900 K": [0.065, 0.65, 6.4, 59]}, "second": {"300 K": [0.067, 0.67, 6.6, 60], "600 K": [0.066, 0.66, 6.5, 58], "900 K": [0.064, 0.64, 6.3, 55]}, "third": {"300 K": [0.066, 0.66, 6.6, 56], "600 K": [0.065, 0.65, 6.4, 55], "900 K": [0.062, 0.62, 6.1, 53]}}, "fermi_level_above_the_conduction_band_bottom_eV": {"300 K": [-0.08, -0.02, 0.07, 0.33], "600 K": [-0.22, -0.1, 0.04, 0.32], "900 K": [-0.39, -0.21, -0.01, 0.31]}, "conductivity_mass_in_electron_masses": {"300 K": [0.41, 0.42, 0.42, 0.48], "600 K": [0.43, 0.43, 0.43, 0.49], "900 K": [0.44, 0.44, 0.45, 0.51]}, "seebeck_mass_in_electron_masses": {"300 K": [1.0, 1.0, 1.0, 0.98], "600 K": [1.0, 1.0, 1.0, 0.97], "900 K": [1.0, 1.0, 1.0, 0.98]}, "highest_power_factor_over_relaxation_time_1e10_W_per_m_K2_s": {"300 K": 11, "600 K": 29, "900 K": 49}, "doping_at_that_power_factor_per_cm3": {"300 K": 9e+19, "600 K": 2e+20, "900 K": 4e+20}, "seebeck_coefficient_at_that_power_factor_microvolt_per_K": {"300 K": -132, "600 K": -140, "900 K": -150}, "gap_of_these_bands_eV": 2.47}, "structure": {"cell": {"a": 7.151, "b": 12.388, "c": 7.148, "beta": 109.49}, "sites": [["Ca", "2a", 0, 0, 0], ["Ca", "4g", 0, 0.3319, 0], ["Ca", "4h", 0, 0.1663, 0.5], ["Mg", "2d", 0, 0.5, 0.5], ["Se", "4i", 0.2591, 0, 0.7428], ["Se", "8j", 0.2426, 0.3386, 0.7437]], "relaxed_in": "r²SCAN+rVV10", "starting_structure": "a calculated one from the Alexandria database"}, "ground_state": {"method": "r²SCAN+rVV10", "program": "dft", "energy_above_hull_meV_per_atom": 19, "magnetic_order": "none"}, "notes_on_the_results": {"notes": ["The bands have a gap of 2.47 eV, against a gap of 2.60 eV without spin–orbit coupling.", "Within 0.3 eV of their bottom, the conduction bands have minima at the zone-boundary point k = (0.5, 0.5, −0.5) (2 valleys), at the zone-boundary point k = (0, 1, 0) (one valley) and at a point near k = (0.6, 0, −0.38) (2 valleys, 0.30 eV higher). Here k is in the reciprocal axes of the conventional cell. Valleys with a barrier of under 15 meV between them count as one."]}, "run_times": {"this_property": ["r²SCAN single point, 2 runs (12 atoms): 14 s (36 k-points) and 27 s (135 k-points) on 4 vCPUs (AMD EPYC).", "r²SCAN single point with band energies (12 atoms, 36 k-points, bands at 79 k-points): 9 s on 16 vCPUs (AMD EPYC).", "r²SCAN single point with band energies, 2 runs (12 atoms, 36 k-points): 18 s (bands at 8 k-points) and 19 s (bands at 33 k-points) on 4 vCPUs.", "r²SCAN+SOC single point with band energies, 3 runs (12 atoms, 36 k-points): from 25 s (bands at 46 k-points) to 1.7 min (bands at 228 k-points) on 16 vCPUs (AMD EPYC), summing to 3.1 min.", "BoltzTraP2, band interpolation and Boltzmann transport (12 atoms, 10 bands, 430 irreducible k-points): 6 s on 4 vCPUs (AMD EPYC).", "BoltzTraP2, band interpolation and search for valleys (12 atoms, 10 bands, 430 irreducible k-points): 4 s on 4 vCPUs (AMD EPYC).", "Together these used 58 vCPU-minutes."]}}